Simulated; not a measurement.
{"step": "HCHO* → CH2* + O*", "covered_by": "(MeCp)*, 3 in the cell, or 1.9 a nm²", "abbreviations": {"MeCp": "methylcyclopentadienyl, C6H7"}, "face": "Ir(111)", "about": "Part of a network of reactions for the thermal atomic layer deposition of Ir on itself. The slab was cut from the crystal at rev-vdW-DF2's lattice (a = 3.859 Å), and is 11.1 Å thick, with its lowest 67% of atoms held. In rev-vdW-DF2's tests of this slab with Cl, CO and an adatom, a finer k-mesh than the energies' moved an energy of adsorption by up to 0.02 eV (1.0%), a wider cell (where the site was the same) by 0.05 eV (2.3%), and more held layers by 0.06 eV (2.9%), where the percentages are of those energies' mean size.", "method": "Plane-wave PAW DFT in our DFT code. rev-vdW-DF2 made the structures and vibrations, from starts that learned potentials proposed, and r²SCAN+rVV10, optB88-vdW and RPBE are single points on those structures. optB88-vdW is close kin to rev-vdW-DF2, so their agreement shows little. RPBE has no dispersion, so it binds large fragments too weakly, to the slab and to each other. A star marks what is adsorbed. Energies are electronic, with no zero-point energy unless they say so. PET-MAD ran with D3 dispersion. The slab is Ir150, with its lowest 100 atoms held, in a cell of 1.61 nm² by 27.5 Å, with a dipole correction. Its k-mesh is 2×2 shifted for structures and 3×3 shifted for energies, which are extrapolated from a Gaussian smearing of 0.2 eV. Each energy had a search for lower electronic states. rev-vdW-DF2's also tested for a magnet, and the other methods have spin only where it found one. In a bond or a structure the slab's atoms are marked (s) and the layer's (l), and z is from the slab's highest atom under the layer alone. Atoms count as bonded within 1.22 times the sum of their covalent radii plus 0.1 Å, and hollows of different stacking aren't told apart. Wavenumbers are with the slab held still, so by the reduced mass the stretch of a bond to one of its atoms is too low, by up to about half where that atom is much the lighter. The layer is held still too, so the stretch of a heavy atom's bond to one of its light atoms can be several times too low. The layer's copies are spectators, and whatever the equation names is added to them. Every structure has that same count, which stay whole on the slab but are arranged anew, and its energy is taken against the layer alone, as its own search arranged it, which needn't be the lowest way. What is added can squeeze the spectators into the rest of a small cell, which can cost more than on a wide face at this coverage. Only a metal atom that is added, bare or in a complex, may bond to spectators, and not if one of its ligands is their like. Any other bond to one counts as another species, and so as another step. Whether such a layer would form, or last at a process's temperature, isn't tested here. Each reactant and product is at its lowest found, in a cell of its own with the whole layer.", "the_layer_alone_in_rev-vdW-DF2": {"copies_by_their_bonds": {"C to 1 Ir (×5)": 3}}, "search": "The learned potential PET-MAD began 18 scans and 40 guesses with the bonds half made, tried tops in 64 further arrangements of the spectators, and refined the lowest. DFT tried 3 of its lowest paths, and a lower one may exist. Moves between sites, of the spectators too, are taken to be faster than the step.", "known_errors": ["Against 15 barriers of small molecules on Ru, Rh, Ir and NiAl, derived from measurements (three are those of functionals that match molecular beams, one of them RPBE), the mean absolute error was 0.41 eV (46% of the mean size) in rev-vdW-DF2, 0.50 (55%) in r²SCAN+rVV10, 0.35 (39%) in optB88-vdW and 0.16 (18%) in RPBE. On average rev-vdW-DF2 put the 7 from the gas 0.56 eV (77%) too low, the 5 splittings on the surface 0.29 eV (31%) too low and the 3 recombinations 0.28 eV (22%) too high. In rev-vdW-DF2, 29 differences between them of over 0.2 eV (0.87 on average) were 58% off, and 86% had the right sign. So rev-vdW-DF2 missed our pass mark (0.2 eV and 25%, with differences under 50% off and 85% right in sign). RPBE met it. Trends between faces are barely tested. No measured case had a halogen, a precursor or a large ligand, or was on Mo or a silicide.", "That check is of clean faces. Among spectators only two values were checked, water's binding among O on Ru and CO's barrier to burning among O on Rh (with 0.44 of a layer, against the measured 0.5), and the mean absolute error was 0.18 eV (20% of the mean size) in rev-vdW-DF2, 0.33 (37%) in r²SCAN+rVV10, 0.18 (21%) in optB88-vdW and 0.27 (30%) in RPBE. These are too few for a pass.", "A lower arrangement may exist. A fragment that is no step's reactant has seldom had such a start.", "Of 161 random states and tops on covered faces, a search twice as long from another seed found one lower by over 0.1 eV for 29 (18%), by 1.12 eV at most, and only a higher one for 25. It found one for 1 of the 2 that had none.", "In 14 random cases with no spin in the narrower cells, VASP's r²SCAN+rVV10 gave the saddles' heights over their two ends within 0.008 eV of this program's on average (1.0% of their mean size), and 0.04 eV at worst."], "outcome": "The top is a saddle that was converged on DFT's forces, with a negative curvature along its mode. DFT relaxations from its two sides gave the structures before and after it. Those could stop at 0.05 eV/Å, so either may be a shelf and no true minimum.", "top_above_the_reactants_eV": {"covered": {"rev-vdW-DF2": 0.99, "r²SCAN+rVV10": 1.01, "optB88-vdW": 0.99, "RPBE": 1.09, "range": "0.10 eV, 10% of their mean size (0.02 eV without RPBE)"}, "clean": {"rev-vdW-DF2": 0.98, "r²SCAN+rVV10": 1.03, "optB88-vdW": 0.95, "RPBE": 0.98}}, "top_above_the_free_molecule_eV": {"covered": {"rev-vdW-DF2": -0.01, "r²SCAN+rVV10": -0.2, "optB88-vdW": -0.01, "RPBE": 0.97, "range": "1.17 eV, 393% of their mean size (0.19 eV without RPBE)", "signs": "differ, but only by RPBE's"}, "clean": {"rev-vdW-DF2": -0.09, "r²SCAN+rVV10": -0.3, "optB88-vdW": -0.08, "RPBE": 0.71}}, "top_above_the_products_eV": {"covered": {"rev-vdW-DF2": 1.17, "r²SCAN+rVV10": 1.27, "optB88-vdW": 1.13, "RPBE": 1.08, "range": "0.19 eV, 16% of their mean size (0.14 eV without RPBE)"}, "clean": {"rev-vdW-DF2": 1.15, "r²SCAN+rVV10": 1.25, "optB88-vdW": 1.1, "RPBE": 1.12}}, "reaction_energy_eV": {"covered": {"rev-vdW-DF2": -0.18, "r²SCAN+rVV10": -0.26, "optB88-vdW": -0.14, "RPBE": 0.01, "range": "0.27 eV, 183% of their mean size (0.12 eV without RPBE)", "signs": "too near zero to tell"}, "clean": {"rev-vdW-DF2": -0.17, "r²SCAN+rVV10": -0.21, "optB88-vdW": -0.15, "RPBE": -0.14}}, "rise_of_the_top_from_the_clean_face_eV": {"rev-vdW-DF2": 0.09, "r²SCAN+rVV10": 0.1, "optB88-vdW": 0.07, "RPBE": 0.25, "range": "0.18 eV, 141% of their mean size (0.03 eV without RPBE)", "signs": "agree"}, "rates": {"about": "By transition-state theory, at kT/h over the highest in free energy of the top and the two sides, with no tunnelling, diffusion or count of equivalent paths. Where two fragments meet, a constant is per site, and is to be multiplied by both coverages. The adsorbate's atoms vibrate harmonically on a rigid slab, with imaginary modes and those under 50 cm⁻¹ raised to that, which understates the entropy of what is loosely bound. They leave out the layer's own vibrations and the entropy of its arrangements.", "°C": [200, 300, 400], "forward": {"rev-vdW-DF2_zero_point_change_to_the_top_eV": -0.06, "rev-vdW-DF2_prefactor_over_the_top_at_300_°C_per_s": "6.6e+12", "log10_rate_constant_per_s": {"rev-vdW-DF2": [2.9, 4.7, 6.0], "r²SCAN+rVV10": [2.6, 4.5, 5.7], "optB88-vdW": [2.9, 4.7, 5.9], "RPBE": [1.8, 3.8, 5.2], "range": [1.1, 0.9, 0.8], "range_without_RPBE": [0.3, 0.2, 0.3]}}, "backward": {"rev-vdW-DF2_zero_point_change_to_the_top_eV": -0.01, "rev-vdW-DF2_prefactor_over_the_top_at_300_°C_per_s": "7.9e+12", "log10_rate_constant_per_s": {"rev-vdW-DF2": [0.5, 2.7, 4.2], "r²SCAN+rVV10": [-0.6, 1.8, 3.4], "optB88-vdW": [0.9, 3.0, 4.5], "RPBE": [1.5, 3.5, 4.9], "range": [2.1, 1.7, 1.5], "range_without_RPBE": [1.5, 1.2, 1.1]}}, "from_the_gas": {"about": "Of an ideal gas that is trapped at every collision, and then either leaves or takes this step, on 15 sites a nm². It assumes a free way to where the path begins, which may be a ready hole in the layer, so the real chance may be orders of magnitude lower.", "collisions_per_site_and_s_at_10_Pa": [15000.0, 13000.0, 12000.0], "log10_chance_per_collision_if_the_way_in_is_free": {"rev-vdW-DF2": [-4.6, -4.4, -4.3], "r²SCAN+rVV10": [-2.4, -2.7, -2.8], "optB88-vdW": [-4.6, -4.4, -4.3], "RPBE": [-14.9, -13.0, -11.6], "range": [12.5, 10.3, 8.8], "range_without_RPBE": [2.2, 1.7, 1.5]}}}, "in_rev-vdW-DF2": {"apart": {"HCHO*": "C to 1 Ir; O to 1 Ir", "CH2*": "C to 2 Ir", "O*": "O to 3 Ir"}, "along_the_path": {"before": {"eV_against_the_top_on_the_structures_mesh": -0.98, "parting_C1–O4_Å": 1.42, "bonded": "C to 1 Ir; O to 2 Ir"}, "top": {"eV_against_the_top_on_the_structures_mesh": 0.0, "parting_C1–O4_Å": 2.18, "bonded": "C to 1 Ir; O to 2 Ir"}, "after": {"eV_against_the_top_on_the_structures_mesh": -1.09, "parting_C1–O4_Å": 3.42, "bonded": "C to 2 Ir; O to 3 Ir"}}, "at_the_top": {"bonds_to_the_slab_Å": {"C1–Ir(s)": [1.92], "O4–Ir(s)": [2.07, 2.07]}, "own_bonds_Å": {"C1–H2": 1.1, "C1–H3": 1.1}, "bader_charge_e": -0.8, "bader_charges_e": {"C1": -0.09, "H2": 0.04, "H3": 0.04, "O4": -0.8}, "work_function_eV": {"the_layer_alone": 4.01, "with_it": 3.99}, "wavenumbers_cm-1": "344i 202 239 289 474 512 655 761 916 1355 2982 3067", "to_the_nearest_spectators_Å": ["H2–H(l) 2.14", "O4–H(l) 2.36", "O4–H(l) 2.43"], "structure_Å": "C1 0.00 0.00 1.83; H2 0.38 0.80 2.47; H3 -0.58 -0.75 2.37; O4 -1.79 1.15 1.36; Ir(s) 0.51 -0.22 0.00; Ir(s) -2.19 -0.15 -0.20; Ir(s) -0.87 2.17 -0.18; H(l) 0.79 2.91 2.46; H(l) -3.52 -0.11 2.37; H(l) -2.27 3.27 2.44"}}, "notes": ["Some of the clean face's values are from a cell of another width."], "doubts": ["The barrier to getting through the layer from the gas has no estimate here, and may be what limits this step.", "Some of these results are doubtful; see the notes after them."], "notes_on_the_results": {"doubts": ["In rev-vdW-DF2 1 of 3 starts of HCHO* on the clean face didn't stay as they were. The lowest of those became HCO* + H*, 0.55 eV below the given state, which may be short-lived.", "In rev-vdW-DF2 1 of 4 starts of CH2* didn't stay as they were. The lowest of those became CH* + H*, 0.50 eV below the given state, which may be short-lived.", "In rev-vdW-DF2 1 of 2 starts of CH2* on the clean face didn't stay as they were. The lowest of those became CH* + H*, 0.62 eV below the given state, which may be short-lived."]}, "run_times": ["a search for a fragment's layers with the learned potential PET-MAD (241 atoms): 2,875 s on 16 vCPUs (AMD EPYC).", "anneals by molecular dynamics, and relaxations with a learned potential, and not DFT (189 atoms): 151 s on one shared H100.", "relaxations with a learned potential, and not DFT (189 atoms): 2 s on one shared H100.", "rev-vdW-DF2 relaxation of a slab in our DFT code, 4 runs (189 atoms): 233 to 504 s each on 16 vCPUs (AMD EPYC).", "a run of our DFT code that needed more memory, 3 runs (189 to 193 atoms): 253 to 482 s each on 16 vCPUs (AMD EPYC, Intel Xeon).", "rev-vdW-DF2 single point on a slab in our DFT code, with a search for lower electronic states, 3 runs (189 to 193 atoms): 839 to 916 s each on 32 vCPUs (AMD EPYC, Intel Xeon).", "a search for a fragment's poses with the learned potential PET-MAD (154 atoms): 419 s on 16 vCPUs (AMD EPYC).", "a search for a step's saddles with the learned potential PET-MAD, 2 runs (154 to 193 atoms): 1,868 to 2,572 s each on 16 vCPUs (Intel Xeon).", "a search for a fragment's poses among spectators with the learned potential PET-MAD (193 atoms): 660 s on 16 vCPUs (AMD EPYC).", "rev-vdW-DF2 search for a saddle and its ends in our DFT code, with the learned potential PET-MAD choosing the steps (193 atoms): 2,252 s on 16 vCPUs (AMD EPYC).", "r²SCAN+rVV10 single point on a slab in our DFT code, with a search for lower electronic states, 2 runs (189 to 193 atoms): 792 to 1,165 s each on 16 vCPUs (AMD EPYC, Intel Xeon).", "optB88-vdW single point on a slab in our DFT code, with a search for lower electronic states, 2 runs (189 to 193 atoms): 238 to 524 s each on 16 vCPUs (AMD EPYC, Intel Xeon).", "RPBE single point on a slab in our DFT code, with a search for lower electronic states, 2 runs (189 to 193 atoms): 256 to 622 s each on 16 vCPUs (AMD EPYC, Intel Xeon).", "rev-vdW-DF2 single point on a slab in our DFT code, with a search for lower electronic states (189 atoms): 169 s on 16 vCPUs (AMD EPYC).", "rev-vdW-DF2 force constants of an adsorbate by finite differences in our DFT code (193 atoms): 1,313 s on 16 vCPUs (AMD EPYC)."]}